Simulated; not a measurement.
{"formula": "Zr3Ni4Ge4", "space_group": "Immm", "property": "Seebeck coefficient against doping and temperature", "of": {"carriers": "electrons"}, "method": {"name": "Boltzmann equation at a constant relaxation time, on HSE06's bands with spin–orbit coupling, as our own script fitted them to its levels and r²SCAN's", "program": "The DFT code and BoltzTraP2 26.3.1", "known_error": "In our tests on five undoped semimetals at 300 K, it had the wrong sign in two, and missed the measured coefficients by 8 to 79 μV/K, while it gave another, Fe₂VAl, a false gap of about 1 eV. In later tests with the DFT code on ScAs and WSi₂, whose bands overlap by over 1 eV, it had the right signs, and missed their small coefficients by up to 7 μV/K. Our only test on a doped crystal whose bands overlap by over 0.1 eV in r²SCAN was Cu₃SbSe₄, which is really a semiconductor, and there it missed measured coefficients by up to 370 μV/K."}, "notes": ["BoltzTraP2 interpolated the bands from 825 k-points that symmetry leaves distinct, and misses further points near the edges by about 9 meV.", "Each mass is that of one parabolic band with as many electrons and the same conductivity or Seebeck coefficient. Those are of the electrons alone, and count the undoped crystal's own among them.", "The values without an axis are for grains of all orientations side by side.", "While one sign of carrier conducts, the coefficient depends on how the relaxation time changes with energy, and not on its length. The second set of values has scattering in proportion to the density of states, which in doped crystals missed measurements by more, nearly always falling short, and sometimes had the wrong sign. Among undoped semimetals it had the measured sign in CoSi, NbP, NbAs, TaAs and ScAs, but on r²SCAN's bands not in Fe₂VAl.", "Doping only moves the Fermi level in the static crystal's bands, which is crude at 10²¹ per cm³. Phonon drag and polarons are left out, and whether the crystal can be so doped or so heated isn't calculated."], "caution": "Some of these results are doubtful; see the notes after them.", "structure": {"cell": {"a": 3.919, "b": 6.5, "c": 12.927}, "sites": [["Zr", "2a", 0, 0, 0], ["Zr", "4j", 0.5, 0, 0.3719], ["Ni", "8l", 0, 0.3009, 0.3226], ["Ge", "4h", 0, 0.1993, 0.5], ["Ge", "4i", 0, 0, 0.2133]], "relaxed_in": "r²SCAN", "starting_structure": "a calculated one from the Materials Cloud three-dimensional crystals database, as copied in the data set Massive Atomic Diversity"}, "values": {"net_doping_per_cm3": [1e+18, 1e+19, 1e+20, 1e+21], "seebeck_coefficient_microvolt_per_K": {"300 K": [10, 10, 9, -1], "600 K": [19, 18, 17, 4], "900 K": [20, 20, 19, 7]}, "seebeck_coefficient_with_scattering_by_density_of_states_microvolt_per_K": {"300 K": [82, 81, 80, 47], "600 K": [80, 80, 82, 81], "900 K": [62, 63, 64, 71]}, "seebeck_coefficient_by_axis_microvolt_per_K": {"a": {"300 K": [13, 13, 12, 9], "600 K": [23, 23, 22, 18], "900 K": [27, 27, 27, 23]}, "b": {"300 K": [27, 27, 26, 16], "600 K": [40, 40, 39, 24], "900 K": [36, 36, 35, 24]}, "c": {"300 K": [-66, -67, -69, -67], "600 K": [-76, -76, -78, -82], "900 K": [-69, -69, -71, -82]}}, "conductivity_over_relaxation_time_1e18_per_ohm_m_s": {"300 K": [95, 95, 95, 93], "600 K": [110, 110, 100, 100], "900 K": [120, 110, 110, 110]}, "conductivity_over_relaxation_time_by_axis_1e18_per_ohm_m_s": {"a": {"300 K": [160, 160, 160, 150], "600 K": [170, 170, 170, 160], "900 K": [180, 180, 180, 170]}, "b": {"300 K": [97, 97, 95, 83], "600 K": [110, 110, 110, 97], "900 K": [130, 130, 120, 110]}, "c": {"300 K": [28, 28, 30, 46], "600 K": [33, 33, 34, 47], "900 K": [39, 39, 39, 49]}}, "undoped_seebeck_coefficient_microvolt_per_K": {"300 K": 10, "600 K": 19, "900 K": 20}, "undoped_seebeck_coefficient_with_scattering_by_density_of_states_microvolt_per_K": {"300 K": 82, "600 K": 80, "900 K": 62}, "undoped_seebeck_coefficient_by_axis_microvolt_per_K": {"a": {"300 K": 13, "600 K": 23, "900 K": 27}, "b": {"300 K": 27, "600 K": 40, "900 K": 36}, "c": {"300 K": -66, "600 K": -76, "900 K": -69}}, "undoped_conductivity_over_relaxation_time_1e18_per_ohm_m_s": {"300 K": 95, "600 K": 110, "900 K": 120}, "undoped_conductivity_over_relaxation_time_by_axis_1e18_per_ohm_m_s": {"a": {"300 K": 160, "600 K": 170, "900 K": 180}, "b": {"300 K": 97, "600 K": 110, "900 K": 130}, "c": {"300 K": 28, "600 K": 33, "900 K": 39}}, "undoped_carriers_of_each_sign_per_cm3": {"300 K": 6.4e+20, "600 K": 8e+20, "900 K": 1e+21}, "fermi_level_above_the_conduction_band_bottom_eV": {"300 K": [0.05, 0.05, 0.06, 0.1], "600 K": [0.03, 0.03, 0.04, 0.09], "900 K": [0.02, 0.02, 0.02, 0.08]}, "conductivity_mass_in_electron_masses": {"300 K": [1.5, 1.5, 1.5, 1.5], "600 K": [1.5, 1.5, 1.5, 1.5], "900 K": [1.5, 1.5, 1.5, 1.5]}, "seebeck_mass_in_electron_masses": {"300 K": [4.4, 4.4, 4.4, 4.5], "600 K": [4.1, 4.1, 4.1, 4.0], "900 K": [3.7, 3.7, 3.7, 3.6]}, "highest_power_factor_over_relaxation_time_1e10_W_per_m_K2_s": {"300 K": 0.018}, "doping_at_that_power_factor_per_cm3": {"300 K": 1e+21}, "seebeck_coefficient_at_that_power_factor_microvolt_per_K": {"300 K": -1}, "overlap_of_these_bands_eV": 0.54}, "ground_state": {"method": "r²SCAN", "program": "dft", "energy_above_hull_meV_per_atom": 0, "magnetic_order": "none"}, "notes_on_the_results": {"notes": ["The bands are r²SCAN's, corrected by a fit to HSE06's own levels at 54 k-points. Near the edges the fit misses a point that is left out of it by about 10 meV, on average.", "The bands have an overlap of 0.54 eV, against an overlap of 0.41 eV in r²SCAN with spin–orbit coupling. A narrow gap or an overlap can change much with the method, and these results with it. HSE06 was made self-consistent on a thin k-mesh, which can widen a narrow gap by about 0.05 eV.", "Within 0.3 eV of their bottom, the conduction bands have minima at a point near k = (0.35, 0, 0.67) (2 valleys), at a point near k = (0.06, 0.25, 1) (4 valleys, 0.06 eV higher), at the zone-boundary point k = (0, 0.5, 0.5) (2 valleys, 0.12 eV higher), at a point near k = (0.14, 0.58, 0.01) (4 valleys, 0.19 eV higher) and further off at other points. Here k is in the reciprocal axes of the conventional cell. Valleys with a barrier of under 15 meV between them count as one.", "If the real crystal has a gap, even HSE06 may leave it too narrow or closed, since the structure was relaxed without one, which can move the bonds that set it.", "The undoped crystal's own electrons and holes change the coefficient by 10 μV/K or more up to 10²¹ per cm³ at 300 K, up to 10²¹ at 600 K and up to 10²¹ at 900 K, and the second set's often at heavier doping and lower temperature too. Those values, of which some even have their sign reversed, hang on the overlap, and on giving electrons and holes the same relaxation time.", "The undoped values hang on the overlap, and the coefficient above all on the assumption that electrons and holes have the same relaxation time.", "The highest power factor is sought among the dopings of 10¹⁷ to 10²¹ per cm³ that give the coefficient the carriers' own sign, and leave the Fermi level within 0.5 eV of the overlap. At 300 K it is still rising at one of those limits. At 600 and 900 K there is no such doping. At 300 K its coefficient is under 100 μV/K in size, so the carriers' own conduction of heat would leave a poor thermoelectric."]}, "run_times": {"this_property": ["r²SCAN+SOC single point with band energies, 14 runs (11 atoms, 432 k-points): from 24 s (bands at 12 k-points) to 57 s (bands at 89 k-points) on 16 vCPUs (AMD EPYC), summing to 9.7 min.", "Gaussian-process model of a hybrid's correction to the bands, 4 runs: 3 to 4 s each on 4 vCPUs (AMD EPYC), summing to 13 s.", "HSE06+SOC single point with band energies, 6 runs (11 atoms, 36 k-points, light settings): from 5.2 min (bands at 6 k-points) to 9.2 min (bands at 9 k-points) on 16 vCPUs (AMD EPYC), summing to 41 min.", "BoltzTraP2, band interpolation and Boltzmann transport (11 atoms, 10 bands, 825 irreducible k-points): 30 s on 4 vCPUs (AMD EPYC).", "BoltzTraP2, band interpolation and search for valleys (11 atoms, 10 bands, 825 irreducible k-points): 22 s on 4 vCPUs (AMD EPYC).", "Together these used 13 vCPU-hours."]}}